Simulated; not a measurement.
{"formula": "Co(BF4)F", "space_group": "C2/c", "property": "orbital make-up of the electronic states", "method": {"name": "r²SCAN+U (U = 2.3 eV on Co), with Löwdin's projections of the states", "program": "our DFT code", "known_error": "In our tests on eleven compounds of Cr to Ni, VASP's U, which acts on other orbitals than our DFT code's, gave the d states 1 to 9 points more of the valence edge, in one made the lowest empty state another band's, and moved the d states' centre up by up to 0.4 eV and the anion's p down by up to 0.6 in the five where those were compared, while another choice of orbitals often changes a share by 10 to 60% of itself."}, "notes": ["Our DFT code projects the states on free atoms' orbitals, made orthogonal by Löwdin's method, and our own script averages over energy, so counts and shares are approximate.", "A shell's centre is the mean energy of the middle 80% of its filled states, over all its element's atoms, and its marks are the means around their 10% and 90% points. Its count includes its share of the bonds, so a formally empty shell has one too.", "What a shell has below the lowest energy that is counted, as in the 2s bands of N, O and F, is left out, so its count can be short.", "Energies are from the valence-band top, and states are counted down to −12 eV. A shell may have gaps between its marks, so its centre is a mean and needn't be a level. Weight in a distant band can pull a mark far out, and the centre too.", "The U lowers the filled states of the shell that it acts on and raises the empty ones, so these figures depend on its size.", "The shares of the highest filled and the lowest empty state are means over any states that are degenerate with them. Those within 0.3 eV can differ, since a flatter band nearby can outweigh that state.", "The rest of the states lies in shells that aren't named, such as most elements' outer s, or in no orbital, as between the atoms. Most metals' empty p shells aren't projected on, so their neighbours' counts and shares take in part of that weight.", "The remaining notes are on the crystal's structure and ground state.", "In our tests on five chlorides and bromides, the gap in r²SCAN with a U was up to 1.5 eV too narrow. We have tested no fluoride, whose gap may be several eV too narrow.", "r²SCAN+U can choose the wrong magnetic order, or give one to a crystal that really has none."], "caution": "The crystal's structure or ground state is in some doubt; see the notes after the results.", "values": {"filled_shells": {"Co 3d": {"electrons_per_atom": 7.1, "centre_eV": -2.34, "lower_mark_eV": -5.4, "upper_mark_eV": -0.3}, "B 2p": {"electrons_per_atom": 0.8, "centre_eV": -7.44, "lower_mark_eV": -7.8, "upper_mark_eV": -5.6}, "F 2p": {"electrons_per_atom": 5.6, "centre_eV": -4.79, "lower_mark_eV": -7.9, "upper_mark_eV": -2.7}}, "shares_within_0.3_eV_of_the_valence_band_top_percent": {"Co 3d": 80, "F 2p": 19, "the rest": 1}, "shares_within_0.3_eV_of_the_conduction_band_bottom_percent": {"Co 3d": 95, "F 2p": 4}, "shares_of_the_highest_filled_state_percent": {"Co 3d": 76, "F 2p": 22, "the rest": 1}, "shares_of_the_lowest_empty_state_percent": {"Co 3d": 96, "F 2p": 4, "the rest": 1}}, "structure": {"cell": {"a": 6.788, "b": 8.25, "c": 7.151, "beta": 116.93}, "sites": [["Co", "4a", 0, 0, 0], ["B", "4e", 0, 0.3279, 0.25], ["F", "4e", 0, 0.9159, 0.25], ["F", "8f", 0.0903, 0.2302, 0.1478], ["F", "8f", 0.1658, 0.4259, 0.3982]], "relaxed_in": "r²SCAN+U (U = 2.3 eV on Co)", "starting_structure": "a guess, made by putting other elements into another crystal's structure, and relaxing or resizing it with learned potentials"}, "ground_state": {"method": "r²SCAN+U", "program": "our DFT code", "energy_above_hull_meV_per_atom": 0, "magnetic_order": "antiferromagnetic"}, "notes_on_the_results": {"notes": ["The remaining notes are on the crystal's structure and ground state.", "The electrons with a U may settle in several states, and this is the lowest that a search found in this cell."]}, "run_times": {"this_property": ["Our DFT code, r²SCAN+U single point with density of states (28 atoms, 48 k-points, 567-point k-mesh for the density of states, spin-polarised): 53 s on 16 vCPUs (AMD EPYC)."]}}